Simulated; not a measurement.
{"series": "Ions by the loss of X from Mg(NH2)X, in the gas", "what_changes": "the ligand X", "about": "These values are gathered from the members' own records, and the series may have further members that aren't given here. A pair of members is compared in the methods that have both. The methods disagree on it if two put it in opposite orders, each by more than any stated margin, and it's otherwise too close to tell if one is within that margin. Signs are counted likewise. A percentage is null where the mean size is within the margin. Agreement between methods doesn't show that they're right.", "quantities": [{"quantity": "the threshold at 0 K of dissociative attachment, with the electron on what is lost, in eV", "methods_and_checks": ["A threshold is the least energy that an electron has to bring for the parts at rest, with no barrier or resonance calculated, and a negative one means that the step gives out energy. Single points in PySCF, in a triple-zeta basis with diffuse functions (quadruple zeta for CCSD(T)), on ωB97X-D3(BJ) structures, with a shared spin–orbit shift and, unless the value is vertical, zero-point energy. A member may never have been made. Each ion has the lowest form that any start reached. Other isomers weren't searched for, and may lie lower. Thresholds of attachment aren't checked against measurements."], "members": [{"member": "e⁻ + Mg(EtCp)(NH2) → Mg(NH2) + EtCp⁻ (X = EtCp, ethylcyclopentadienyl)", "ωB97M-V": 1.89, "PBE0-D3(BJ)": 1.75, "r²SCAN-D4": 1.73, "B2GP-PLYP-D3(BJ)": 1.78, "CCSD(T)": 1.85}, {"member": "e⁻ + MgH(NH2) → Mg(NH2) + H⁻ (X = H)", "ωB97M-V": 2.34, "PBE0-D3(BJ)": 2.22, "r²SCAN-D4": 2.17, "B2GP-PLYP-D3(BJ)": 2.37, "CCSD(T)": 2.27}, {"member": "e⁻ + MgMe(NH2) → Mg(NH2) + CH3⁻ (X = Me)", "ωB97M-V": 2.81, "PBE0-D3(BJ)": 2.67, "r²SCAN-D4": 2.59, "B2GP-PLYP-D3(BJ)": 2.71, "CCSD(T)": 2.7}, {"member": "e⁻ + MgEt(NH2) → Mg(NH2) + C2H5⁻ (X = Et)", "ωB97M-V": 2.76, "PBE0-D3(BJ)": 2.64, "r²SCAN-D4": 2.54, "B2GP-PLYP-D3(BJ)": 2.69, "CCSD(T)": 2.68}, {"member": "e⁻ + MgF(NH2) → Mg(NH2) + F⁻ (X = F)", "ωB97M-V": 2.79, "PBE0-D3(BJ)": 2.61, "r²SCAN-D4": 2.67, "B2GP-PLYP-D3(BJ)": 2.68, "CCSD(T)": 2.8}, {"member": "e⁻ + MgCl(NH2) → Mg(NH2) + Cl⁻ (X = Cl)", "ωB97M-V": 1.35, "PBE0-D3(BJ)": 1.2, "r²SCAN-D4": 1.22, "B2GP-PLYP-D3(BJ)": 1.28, "CCSD(T)": 1.33}, {"member": "e⁻ + MgBr(NH2) → Mg(NH2) + Br⁻ (X = Br)", "ωB97M-V": 1.02, "PBE0-D3(BJ)": 0.87, "r²SCAN-D4": 0.88, "B2GP-PLYP-D3(BJ)": 0.96, "CCSD(T)": 0.97}, {"member": "e⁻ + MgI(NH2) → Mg(NH2) + I⁻ (X = I)", "ωB97M-V": 0.6, "PBE0-D3(BJ)": 0.48, "r²SCAN-D4": 0.46, "B2GP-PLYP-D3(BJ)": 0.58, "CCSD(T)": 0.55}, {"member": "e⁻ + Mg(NH2)2 → Mg(NH2) + NH2⁻ (X = NH2, amido)", "ωB97M-V": 3.01, "PBE0-D3(BJ)": 2.84, "r²SCAN-D4": 2.81, "B2GP-PLYP-D3(BJ)": 2.9, "CCSD(T)": 2.91}, {"member": "e⁻ + Mg(NH2)(NHtBu) → Mg(NH2) + NHtBu⁻ (X = NHtBu, tert-butylamido)", "ωB97M-V": 2.67, "PBE0-D3(BJ)": 2.51, "r²SCAN-D4": 2.43, "B2GP-PLYP-D3(BJ)": 2.6, "CCSD(T)": 2.61}, {"member": "e⁻ + Mg(NH2)(NEtMe) → Mg(NH2) + NEtMe⁻ (X = NEtMe, ethylmethylamido)", "ωB97M-V": 2.45, "PBE0-D3(BJ)": 2.26, "r²SCAN-D4": 2.18, "B2GP-PLYP-D3(BJ)": 2.38, "CCSD(T)": 2.44}, {"member": "e⁻ + Mg(NH2)(NEt2) → Mg(NH2) + NEt2⁻ (X = NEt2, diethylamido)", "ωB97M-V": 2.44, "PBE0-D3(BJ)": 2.26, "r²SCAN-D4": 2.17, "B2GP-PLYP-D3(BJ)": 2.37, "CCSD(T)": 2.41}, {"member": "e⁻ + Mg(NH2)(OiPr) → Mg(NH2) + OiPr⁻ (X = OiPr, isopropoxo)", "ωB97M-V": 2.48, "PBE0-D3(BJ)": 2.26, "r²SCAN-D4": 2.22, "B2GP-PLYP-D3(BJ)": 2.41, "CCSD(T)": 2.48}, {"member": "e⁻ + Mg(NH2)(OtBu) → Mg(NH2) + OtBu⁻ (X = OtBu, tert-butoxo)", "ωB97M-V": 2.46, "PBE0-D3(BJ)": 2.26, "r²SCAN-D4": 2.22, "B2GP-PLYP-D3(BJ)": 2.41, "CCSD(T)": 2.46}], "agreement": {"margin": 0.05, "all methods": {"on_each_member's_sign": {"agree": 14, "disagree": 0}, "on_each_pair's_order": {"agree": 78, "disagree": 1, "too_close_to_tell": 12}}, "PBE0-D3(BJ) against ωB97M-V": {"on_each_member's_sign": {"agree": 14, "disagree": 0}, "on_each_pair's_order": {"agree": 78, "disagree": 0, "too_close_to_tell": 13}, "mean_difference": -0.16, "mean_absolute_difference_as_percent_of_the_mean_size": 7.2, "mean_absolute_difference_in_changes_between_members_as_percent_of_their_mean_size": 4.7}, "r²SCAN-D4 against ωB97M-V": {"on_each_member's_sign": {"agree": 14, "disagree": 0}, "on_each_pair's_order": {"agree": 78, "disagree": 0, "too_close_to_tell": 13}, "mean_difference": -0.199, "mean_absolute_difference_as_percent_of_the_mean_size": 8.9, "mean_absolute_difference_in_changes_between_members_as_percent_of_their_mean_size": 8.1}, "B2GP-PLYP-D3(BJ) against ωB97M-V": {"on_each_member's_sign": {"agree": 14, "disagree": 0}, "on_each_pair's_order": {"agree": 78, "disagree": 0, "too_close_to_tell": 13}, "mean_difference": -0.0679, "mean_absolute_difference_as_percent_of_the_mean_size": 3.3, "mean_absolute_difference_in_changes_between_members_as_percent_of_their_mean_size": 5.1}, "CCSD(T) against ωB97M-V": {"on_each_member's_sign": {"agree": 14, "disagree": 0}, "on_each_pair's_order": {"agree": 82, "disagree": 0, "too_close_to_tell": 9}, "mean_difference": -0.0436, "mean_absolute_difference_as_percent_of_the_mean_size": 2.0, "mean_absolute_difference_in_changes_between_members_as_percent_of_their_mean_size": 5.7}}}, {"quantity": "the threshold at 0 K of dissociative ionisation, in eV", "methods_and_checks": ["A threshold is the least energy that an electron has to bring for the parts at rest, with no barrier or resonance calculated, and a negative one means that the step gives out energy. Single points in PySCF, in a triple-zeta basis with diffuse functions (quadruple zeta for CCSD(T)), on ωB97X-D3(BJ) structures, with a shared spin–orbit shift and, unless the value is vertical, zero-point energy. A member may never have been made. Each ion has the lowest form that any start reached. Other isomers weren't searched for, and may lie lower. The check that follows covers only the members that are marked as within it. On 16 measured thresholds of dissociative ionisation (of halomethanes, three hydrides and three carbonyls), ωB97M-V is off by a mean of 0.25 eV (2.1%), which passes the limit of 3% that was set beforehand, as do its trends."], "members": [{"member": "e⁻ + Mg(EtCp)(NH2) → Mg(NH2)⁺ + EtCp + 2 e⁻ (X = EtCp, ethylcyclopentadienyl)", "ωB97M-V": 10.54, "PBE0-D3(BJ)": 10.56, "r²SCAN-D4": 10.49, "B2GP-PLYP-D3(BJ)": 10.63, "CCSD(T)": 10.66}, {"member": "e⁻ + MgH(NH2) → Mg(NH2)⁺ + H + 2 e⁻ (X = H)", "ωB97M-V": 10.09, "PBE0-D3(BJ)": 10.01, "r²SCAN-D4": 10.03, "B2GP-PLYP-D3(BJ)": 10.0, "CCSD(T)": 10.07}, {"member": "e⁻ + MgMe(NH2) → Mg(NH2)⁺ + CH3 + 2 e⁻ (X = Me)", "ωB97M-V": 9.85, "PBE0-D3(BJ)": 9.8, "r²SCAN-D4": 9.65, "B2GP-PLYP-D3(BJ)": 9.78, "CCSD(T)": 9.83}, {"member": "e⁻ + MgEt(NH2) → Mg(NH2)⁺ + C2H5 + 2 e⁻ (X = Et)", "ωB97M-V": 9.5, "PBE0-D3(BJ)": 9.45, "r²SCAN-D4": 9.28, "B2GP-PLYP-D3(BJ)": 9.47, "CCSD(T)": 9.53}, {"member": "e⁻ + MgF(NH2) → Mg(NH2)⁺ + F + 2 e⁻ (X = F)", "ωB97M-V": 13.11, "PBE0-D3(BJ)": 13.03, "r²SCAN-D4": 13.14, "B2GP-PLYP-D3(BJ)": 13.16, "CCSD(T)": 13.23}, {"member": "e⁻ + MgCl(NH2) → Mg(NH2)⁺ + Cl + 2 e⁻ (X = Cl)", "ωB97M-V": 11.92, "PBE0-D3(BJ)": 11.92, "r²SCAN-D4": 11.97, "B2GP-PLYP-D3(BJ)": 11.91, "CCSD(T)": 11.94}, {"member": "e⁻ + MgBr(NH2) → Mg(NH2)⁺ + Br + 2 e⁻ (X = Br)", "ωB97M-V": 11.24, "PBE0-D3(BJ)": 11.34, "r²SCAN-D4": 11.39, "B2GP-PLYP-D3(BJ)": 11.31, "CCSD(T)": 11.31}, {"member": "e⁻ + MgI(NH2) → Mg(NH2)⁺ + I + 2 e⁻ (X = I)", "ωB97M-V": 10.51, "PBE0-D3(BJ)": 10.65, "r²SCAN-D4": 10.65, "B2GP-PLYP-D3(BJ)": 10.61, "CCSD(T)": 10.57}, {"member": "e⁻ + Mg(NH2)2 → Mg(NH2)⁺ + NH2 + 2 e⁻ (X = NH2, amido)", "ωB97M-V": 10.66, "PBE0-D3(BJ)": 10.59, "r²SCAN-D4": 10.53, "B2GP-PLYP-D3(BJ)": 10.67, "CCSD(T)": 10.71}, {"member": "e⁻ + Mg(NH2)(NHtBu) → Mg(NH2)⁺ + NHtBu + 2 e⁻ (X = NHtBu, tert-butylamido)", "ωB97M-V": 10.39, "PBE0-D3(BJ)": 10.32, "r²SCAN-D4": 10.25, "B2GP-PLYP-D3(BJ)": 10.44, "CCSD(T)": 10.5}, {"member": "e⁻ + Mg(NH2)(NEtMe) → Mg(NH2)⁺ + NEtMe + 2 e⁻ (X = NEtMe, ethylmethylamido)", "ωB97M-V": 10.0, "PBE0-D3(BJ)": 9.96, "r²SCAN-D4": 9.87, "B2GP-PLYP-D3(BJ)": 10.08, "CCSD(T)": 10.15}, {"member": "e⁻ + Mg(NH2)(NEt2) → Mg(NH2)⁺ + NEt2 + 2 e⁻ (X = NEt2, diethylamido)", "ωB97M-V": 10.08, "PBE0-D3(BJ)": 10.04, "r²SCAN-D4": 9.95, "B2GP-PLYP-D3(BJ)": 10.17, "CCSD(T)": 10.22}, {"member": "e⁻ + Mg(NH2)(OiPr) → Mg(NH2)⁺ + OiPr + 2 e⁻ (X = OiPr, isopropoxo)", "ωB97M-V": 11.18, "PBE0-D3(BJ)": 11.09, "r²SCAN-D4": 11.08, "B2GP-PLYP-D3(BJ)": 11.31, "CCSD(T)": 11.39}, {"member": "e⁻ + Mg(NH2)(OtBu) → Mg(NH2)⁺ + OtBu + 2 e⁻ (X = OtBu, tert-butoxo)", "ωB97M-V": 11.22, "PBE0-D3(BJ)": 11.12, "r²SCAN-D4": 11.11, "B2GP-PLYP-D3(BJ)": 11.36, "CCSD(T)": 11.43}], "agreement": {"margin": 0.05, "all methods": {"on_each_member's_sign": {"agree": 14, "disagree": 0}, "on_each_pair's_order": {"agree": 83, "disagree": 6, "too_close_to_tell": 2}}, "PBE0-D3(BJ) against ωB97M-V": {"on_each_member's_sign": {"agree": 14, "disagree": 0}, "on_each_pair's_order": {"agree": 84, "disagree": 1, "too_close_to_tell": 6}, "mean_difference": -0.0293, "mean_absolute_difference_as_percent_of_the_mean_size": 0.6, "mean_absolute_difference_in_changes_between_members_as_percent_of_their_mean_size": 7.3}, "r²SCAN-D4 against ωB97M-V": {"on_each_member's_sign": {"agree": 14, "disagree": 0}, "on_each_pair's_order": {"agree": 85, "disagree": 1, "too_close_to_tell": 5}, "mean_difference": -0.0643, "mean_absolute_difference_as_percent_of_the_mean_size": 1.1, "mean_absolute_difference_in_changes_between_members_as_percent_of_their_mean_size": 12.6}, "B2GP-PLYP-D3(BJ) against ωB97M-V": {"on_each_member's_sign": {"agree": 14, "disagree": 0}, "on_each_pair's_order": {"agree": 84, "disagree": 1, "too_close_to_tell": 6}, "mean_difference": 0.0436, "mean_absolute_difference_as_percent_of_the_mean_size": 0.7, "mean_absolute_difference_in_changes_between_members_as_percent_of_their_mean_size": 8.0}, "CCSD(T) against ωB97M-V": {"on_each_member's_sign": {"agree": 14, "disagree": 0}, "on_each_pair's_order": {"agree": 84, "disagree": 2, "too_close_to_tell": 5}, "mean_difference": 0.0893, "mean_absolute_difference_as_percent_of_the_mean_size": 0.9, "mean_absolute_difference_in_changes_between_members_as_percent_of_their_mean_size": 8.4}}}, {"quantity": "the threshold at 0 K of dissociative attachment, with the electron on what remains, in eV", "methods_and_checks": ["A threshold is the least energy that an electron has to bring for the parts at rest, with no barrier or resonance calculated, and a negative one means that the step gives out energy. Single points in PySCF, in a triple-zeta basis with diffuse functions (quadruple zeta for CCSD(T)), on ωB97X-D3(BJ) structures, with a shared spin–orbit shift and, unless the value is vertical, zero-point energy. A member may never have been made. Each ion has the lowest form that any start reached. Other isomers weren't searched for, and may lie lower. Thresholds of attachment aren't checked against measurements."], "members": [{"member": "e⁻ + Mg(EtCp)(NH2) → Mg(NH2)⁻ + EtCp (X = EtCp, ethylcyclopentadienyl)", "ωB97M-V": 2.47, "PBE0-D3(BJ)": 2.36, "r²SCAN-D4": 2.39, "B2GP-PLYP-D3(BJ)": 2.55, "CCSD(T)": 2.49}, {"member": "e⁻ + MgH(NH2) → Mg(NH2)⁻ + H (X = H)", "ωB97M-V": 2.02, "PBE0-D3(BJ)": 1.81, "r²SCAN-D4": 1.94, "B2GP-PLYP-D3(BJ)": 1.92, "CCSD(T)": 1.9}, {"member": "e⁻ + MgMe(NH2) → Mg(NH2)⁻ + CH3 (X = Me)", "ωB97M-V": 1.78, "PBE0-D3(BJ)": 1.6, "r²SCAN-D4": 1.55, "B2GP-PLYP-D3(BJ)": 1.7, "CCSD(T)": 1.66}, {"member": "e⁻ + MgEt(NH2) → Mg(NH2)⁻ + C2H5 (X = Et)", "ωB97M-V": 1.43, "PBE0-D3(BJ)": 1.25, "r²SCAN-D4": 1.18, "B2GP-PLYP-D3(BJ)": 1.39, "CCSD(T)": 1.36}, {"member": "e⁻ + MgF(NH2) → Mg(NH2)⁻ + F (X = F)", "ωB97M-V": 5.04, "PBE0-D3(BJ)": 4.83, "r²SCAN-D4": 5.04, "B2GP-PLYP-D3(BJ)": 5.08, "CCSD(T)": 5.06}, {"member": "e⁻ + MgCl(NH2) → Mg(NH2)⁻ + Cl (X = Cl)", "ωB97M-V": 3.86, "PBE0-D3(BJ)": 3.72, "r²SCAN-D4": 3.87, "B2GP-PLYP-D3(BJ)": 3.83, "CCSD(T)": 3.77}, {"member": "e⁻ + MgBr(NH2) → Mg(NH2)⁻ + Br (X = Br)", "ωB97M-V": 3.17, "PBE0-D3(BJ)": 3.14, "r²SCAN-D4": 3.29, "B2GP-PLYP-D3(BJ)": 3.23, "CCSD(T)": 3.14}, {"member": "e⁻ + MgI(NH2) → Mg(NH2)⁻ + I (X = I)", "ωB97M-V": 2.45, "PBE0-D3(BJ)": 2.45, "r²SCAN-D4": 2.55, "B2GP-PLYP-D3(BJ)": 2.53, "CCSD(T)": 2.4}, {"member": "e⁻ + Mg(NH2)2 → Mg(NH2)⁻ + NH2 (X = NH2, amido)", "ωB97M-V": 2.6, "PBE0-D3(BJ)": 2.39, "r²SCAN-D4": 2.43, "B2GP-PLYP-D3(BJ)": 2.59, "CCSD(T)": 2.54}, {"member": "e⁻ + Mg(NH2)(NHtBu) → Mg(NH2)⁻ + NHtBu (X = NHtBu, tert-butylamido)", "ωB97M-V": 2.32, "PBE0-D3(BJ)": 2.13, "r²SCAN-D4": 2.15, "B2GP-PLYP-D3(BJ)": 2.37, "CCSD(T)": 2.33}, {"member": "e⁻ + Mg(NH2)(NEtMe) → Mg(NH2)⁻ + NEtMe (X = NEtMe, ethylmethylamido)", "ωB97M-V": 1.94, "PBE0-D3(BJ)": 1.76, "r²SCAN-D4": 1.77, "B2GP-PLYP-D3(BJ)": 2.0, "CCSD(T)": 1.97}, {"member": "e⁻ + Mg(NH2)(NEt2) → Mg(NH2)⁻ + NEt2 (X = NEt2, diethylamido)", "ωB97M-V": 2.02, "PBE0-D3(BJ)": 1.84, "r²SCAN-D4": 1.85, "B2GP-PLYP-D3(BJ)": 2.09, "CCSD(T)": 2.05}, {"member": "e⁻ + Mg(NH2)(OiPr) → Mg(NH2)⁻ + OiPr (X = OiPr, isopropoxo)", "ωB97M-V": 3.12, "PBE0-D3(BJ)": 2.89, "r²SCAN-D4": 2.98, "B2GP-PLYP-D3(BJ)": 3.23, "CCSD(T)": 3.22}, {"member": "e⁻ + Mg(NH2)(OtBu) → Mg(NH2)⁻ + OtBu (X = OtBu, tert-butoxo)", "ωB97M-V": 3.16, "PBE0-D3(BJ)": 2.93, "r²SCAN-D4": 3.01, "B2GP-PLYP-D3(BJ)": 3.28, "CCSD(T)": 3.26}], "agreement": {"margin": 0.05, "all methods": {"on_each_member's_sign": {"agree": 14, "disagree": 0}, "on_each_pair's_order": {"agree": 83, "disagree": 6, "too_close_to_tell": 2}}, "PBE0-D3(BJ) against ωB97M-V": {"on_each_member's_sign": {"agree": 14, "disagree": 0}, "on_each_pair's_order": {"agree": 83, "disagree": 1, "too_close_to_tell": 7}, "mean_difference": -0.163, "mean_absolute_difference_as_percent_of_the_mean_size": 6.1, "mean_absolute_difference_in_changes_between_members_as_percent_of_their_mean_size": 7.1}, "r²SCAN-D4 against ωB97M-V": {"on_each_member's_sign": {"agree": 14, "disagree": 0}, "on_each_pair's_order": {"agree": 84, "disagree": 1, "too_close_to_tell": 6}, "mean_difference": -0.0986, "mean_absolute_difference_as_percent_of_the_mean_size": 4.9, "mean_absolute_difference_in_changes_between_members_as_percent_of_their_mean_size": 12.6}, "B2GP-PLYP-D3(BJ) against ωB97M-V": {"on_each_member's_sign": {"agree": 14, "disagree": 0}, "on_each_pair's_order": {"agree": 84, "disagree": 1, "too_close_to_tell": 6}, "mean_difference": 0.0293, "mean_absolute_difference_as_percent_of_the_mean_size": 2.5, "mean_absolute_difference_in_changes_between_members_as_percent_of_their_mean_size": 7.6}, "CCSD(T) against ωB97M-V": {"on_each_member's_sign": {"agree": 14, "disagree": 0}, "on_each_pair's_order": {"agree": 84, "disagree": 1, "too_close_to_tell": 6}, "mean_difference": -0.0164, "mean_absolute_difference_as_percent_of_the_mean_size": 2.3, "mean_absolute_difference_in_changes_between_members_as_percent_of_their_mean_size": 8.1}}}]}